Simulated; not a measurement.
{"formula": "LiP", "space_group": "P2_1/c", "property": "band gap under pressure", "method": {"name": "r²SCAN, from cells of slightly less and more volume with the shape and atoms relaxed, at 0 K", "program": "dft", "known_error": "In our tests of r²SCAN on nine mostly stiff crystals without moments, the gap's dE/d ln V was on average 1.0 eV from the measured one and its dE/dP 7 meV per GPa, though a soft crystal's error per GPa can be many times that."}, "notes": ["The remaining notes are on the crystal's structure and ground state.", "The gap in r²SCAN is typically 20 to 30% too narrow, by our tests."], "caution": "Some of these results are doubtful; see the notes after them.", "values": {"gap_slope_with_pressure_meV_per_GPa": -40.9, "gap_slope_with_log_volume_eV": 1.74, "least_direct_gap_slope_with_log_volume_eV": 0.94, "hydrostatic_bulk_modulus_GPa": 42.4}, "structure": {"cell": {"a": 5.602, "b": 4.948, "c": 10.236, "beta": 117.98}, "sites": [["Li", "4e", 0.2159, 0.1132, 0.329], ["Li", "4e", 0.2266, 0.6587, 0.5308], ["P", "4e", 0.3059, 0.157, 0.6127], ["P", "4e", 0.3167, 0.6057, 0.2923]], "relaxed_in": "r²SCAN", "starting_structure": "a measured one from the Crystallography Open Database"}, "ground_state": {"method": "r²SCAN", "program": "dft", "energy_above_hull_meV_per_atom": 0, "band_gap_eV": 1.1, "magnetic_order": "none"}, "notes_on_the_results": {"notes": ["With 2% less and more volume (steps of 0.02 in ln V), and the shape and atoms relaxed, the pressure changes by +0.89 and −0.81 GPa, which is a bulk modulus of 42.4 GPa. Each 1% of volume changes a by 0.33%, b by 0.27% and c by 0.40%, and the angles too.", "The r²SCAN gap changes by −35 meV when squeezed and by +34 meV when stretched, so dE/d ln V is 1.74 eV and dE/dP is −40.9 meV per GPa.", "The least direct gap changes by −19 meV when squeezed and by +18 meV when stretched, so its dE/d ln V is 0.94 eV and its dE/dP is −22.1 meV per GPa.", "A slope of under 1 eV in the volume is within the method's error, so even its sign is unsure."]}, "run_times": {"this_property": ["r²SCAN relaxation in a fixed cell, 7 runs (16 atoms, 150 k-points): from 8 s (2 steps) to 13 s (5 steps) on 16 vCPUs (AMD EPYC), summing to 77 s.", "r²SCAN single point with band energies, 2 runs (16 atoms, 36 k-points): 6 s (bands at 68 k-points) and 6 s (bands at 46 k-points) on 16 vCPUs (AMD EPYC).", "r²SCAN single point with band energies (16 atoms, 36 k-points, bands at 44 k-points): 11 s on 4 vCPUs (AMD EPYC).", "Together these used 24 vCPU-minutes."]}}